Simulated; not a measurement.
{"formula": "LuRh3B2", "space_group": "P6/mmm", "property": "plasma frequency and Fermi velocity", "method": {"name": "r²SCAN", "program": "The DFT code and BoltzTraP2 26.3.1", "known_error": "In our tests on 28 metals, its plasma frequencies missed the measured ones by 13% in the median and were mostly too high, most of all in the magnets Fe and FeSn, at 1.7 and 2.6 times the measured."}, "notes": ["BoltzTraP2 interpolated the bands from 1342 irreducible k-points. The sums over the Fermi surface are at 300 K, without spin–orbit coupling. The plasma frequency is Drude's, unscreened. All electrons are taken to have one mean free path λ, which isn't calculated. Correlations that make electrons heavier are left out."], "values": {"plasma_frequency_eV": 4.9, "rms_fermi_velocity_1e5_m_per_s": 5.82, "resistivity_times_mean_free_path_1e-16_ohm_m2": 12.7, "lowest_plasma_frequency_eV": 2.85, "highest_plasma_frequency_eV": 7.46, "resistivity_times_mean_free_path_along_best_axis_1e-16_ohm_m2": 5.83, "resistivity_times_mean_free_path_along_worst_axis_1e-16_ohm_m2": 30.6}, "structure": {"cell": {"a": 5.36, "c": 3.101}, "sites": [["Lu", "1a", 0, 0, 0], ["Rh", "3g", 0.5, 0, 0.5], ["B", "2c", "1/3", "2/3", 0]], "relaxed_in": "r²SCAN", "starting_structure": "a calculated one from the Materials Project"}, "ground_state": {"method": "r²SCAN", "program": "dft", "energy_above_hull_meV_per_atom": 2, "magnetic_order": "none"}, "notes_on_the_results": {"notes": ["The plasma frequency is 2.85 eV in the ab plane and 7.46 along c, with a root mean square of 4.90. On their own k-mesh, these sums have 0.35 states per eV and atom at the Fermi level.", "The resistivity times λ is 30.6 × 10⁻¹⁶ Ω m² in the ab plane and 5.83 along c, with a harmonic mean of 12.7."]}, "run_times": {"this_property": ["r²SCAN single point with band energies, 5 runs (6 atoms, 832 k-points): from 10 s (bands at 96 k-points) to 15 s (bands at 320 k-points) on 4 vCPUs (AMD EPYC), summing to 63 s.", "r²SCAN single point with band energies, 2 runs (6 atoms, 832 k-points): 6 s (bands at 528 k-points) and 12 s (bands at 1,342 k-points) on 16 vCPUs (AMD EPYC).", "BoltzTraP2, band interpolation and Boltzmann transport, 4 runs (6 atoms, 5 bands): from 9 s (96 irreducible k-points) to 25 s (1,342 irreducible k-points) on 4 vCPUs (AMD EPYC), summing to 55 s.", "Together these used 13 vCPU-minutes."]}}